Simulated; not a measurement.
{"formula": "C16H14CaN2O4", "space_group": "C2/c", "property": "Bader charges", "method": {"name": "r²SCAN+rVV10, with Bader's analysis of the density", "program": "our DFT code", "known_error": "In our tests on over 100 crystals, our DFT code's and VASP's mean charges of an element differed by 0.01 e in the median, and by about 0.3 e at most, in perchlorates, where our DFT code's match a calculation with all the electrons."}, "notes": ["Sites are numbered by element in the order of the structure's list, and are given only where an element's atoms differ by 0.05 e or more.", "A Bader charge is not an oxidation state: in a salt it's usually smaller, and in an alloy it also counts how the atoms share the space.", "Our own script averages the atoms' charges, and gives any maximum of the density on a bond between two like atoms of a non-metal or metalloid to those atoms.", "The remaining notes are on the crystal's structure and ground state.", "The gap in r²SCAN+rVV10 is typically 20 to 30% too narrow, by our tests."], "values": {"mean_charges_e": {"Ca": 1.65, "C": 0.33, "O": -1.31, "N": -1.32, "H": 0.06}, "charges_of_unlike_sites_e": {"C1": 0.53, "C2": -0.03, "C3": -0.01, "C4": 0.59, "C5": -0.04, "C6": -0.05, "C7": -0.02, "C8": 1.71, "H1": 0.07, "H2": 0.02, "H3": 0.05, "H4": 0.08, "H5": 0.12, "H6": 0.03, "H7": 0.06}, "mean_basin_volumes_Å3": {"Ca": 11.8, "C": 9.5, "O": 16.9, "N": 14.0, "H": 6.5}}, "structure": {"cell": {"a": 10.418, "b": 20.745, "c": 6.738, "beta": 104.48}, "sites": [["Ca", "4e", 0, 0.0517, 0.25], ["C", "8f", 0.0328, 0.2101, 0.3576], ["C", "8f", 0.0353, 0.3286, 0.3497], ["C", "8f", 0.07, 0.2695, 0.4586], ["C", "8f", 0.121, 0.1529, 0.6515], ["C", "8f", 0.1412, 0.2677, 0.6658], ["C", "8f", 0.1488, 0.4587, 0.9953], ["C", "8f", 0.1674, 0.209, 0.7621], ["C", "8f", 0.2286, 0.0509, 0.0821], ["O", "8f", 0.1236, 0.0208, 0.9905], ["O", "8f", 0.2316, 0.0869, 0.2319], ["N", "8f", 0.0569, 0.1529, 0.4557], ["H", "8f", 0.0667, 0.3731, 0.432], ["H", "8f", 0.0647, 0.4326, 0.9016], ["H", "8f", 0.1269, 0.4899, 0.4968], ["H", "8f", 0.1353, 0.106, 0.7254], ["H", "8f", 0.1744, 0.313, 0.7427], ["H", "8f", 0.1671, 0.4423, 0.1541], ["H", "8f", 0.2212, 0.2046, 0.9212]], "relaxed_in": "r²SCAN+rVV10", "starting_structure": "a measured one from the Crystallography Open Database"}, "ground_state": {"method": "r²SCAN+rVV10", "program": "our DFT code", "energy_above_hull_meV_per_atom": 146, "magnetic_order": "none"}, "run_times": {"this_property": ["Our DFT code, r²SCAN+rVV10 single point with Bader charges (74 atoms, 60 k-points): 42 s on 16 vCPUs (AMD EPYC)."]}}